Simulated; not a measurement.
{"property": "migration barrier of a dopant or an impurity", "host": "CaF2", "host_structure": "fluorite-type", "guest": "Zn", "defect": "interstitial Zn", "charge": 0, "unpaired_electrons": 0, "choice_of_charge": "A rough first look in r²SCAN tried the charges +2 and 0. This one was taken as the lowest of those over part of the gap. It needn't be the stable one at a given Fermi level.", "definition": "The highest point of the lowest path that was found on which the guest can travel without end in at least one direction, counted from the defect's lowest form (a form is a relaxed local minimum), at a fixed charge and spin. As for diffusion in equilibrium, the path needn't pass through that form, though a guest that starts there has to get out of it first. The guest may take a host atom's site while that atom stays beside it (within 3.3 Å for the lowest form, unless the path has a lower one, and about 4.7 Å on the way, or 0.3 Å more in the larger cell). It leaves out the energy to form the defect, and any trapping at others.", "method": "Plane-wave PAW DFT in our DFT code, on the host's r²SCAN lattice, with the supercell fixed and all atoms free. Forms were relaxed from many starts and joined by climbing-image elastic bands, in r²SCAN at 420 eV, in 81 sites with one mean-value k-point. The search then went on from its low forms and hops in 324 sites with the Γ point. In all it took 43 relaxations and 26 bands in r²SCAN. r²SCAN's barrier is from single points on the deciding structures, at 520 eV with one mean-value k-point. HSE06's adds to each of those the change from r²SCAN to HSE06 in the 81-site cell, where both relaxed the forms and the bands. HSE06 had no search of its own. The barrier has no spin polarisation. Single points at 420 eV, with the searches' k-points, then tested the lowest form and the highest saddle against r²SCAN's triplet and, if that lay under 2.5 eV above, against a start with opposite spins. Warnings about magnetism can come from those. There is no zero-point, thermal, spin–orbit or added dispersion term.", "known_errors": "Against measured barriers of interstitials, r²SCAN missed 13 in covalent semiconductors, mostly silicon, by 0.11 eV on average (at worst 0.75 too low); 5 of H, Li and He in TiO₂, SnO₂ and In₂O₃ by 0.42 eV on average (at worst 1.15 too low); and 10 loosely measured ones, most in nitrides, by 0.43 eV on average (at worst 1.15 too low). HSE06 did about as well. None was of a halogen or in HfO₂, ZrO₂ or Al₂O₃, and a measured barrier can include trapping or be along a harder direction. The search can miss a lower form or path. A second one, with other random starts and twice the effort, moved 3 of 97 barriers by over 0.1 eV. VASP, on the same structures, came within 0.02 eV of 18 r²SCAN barriers of closed-shell defects in hosts with a gap, on average, and 0.11 at worst.", "migration_barrier_eV": {"r2SCAN": 1.07, "HSE06": 1.13}, "r2SCAN_barrier_is_for_travel": "in all three dimensions", "directions": {"about": "These are r²SCAN's as relaxed, and those by extent count from form A. Directions and planes are in the conventional cell, and stand for their equivalents, which together may span more dimensions than one path does. All but the lowest had a lighter search, and so are upper bounds.", "r2SCAN_barriers_by_extent_of_travel_eV": {"in all three dimensions": 1.07}}, "path": {"about": "Structures and energies here are r²SCAN's as relaxed, before the final single points, and energies count from form A. A letter stands for all of a form's copies by symmetry, and a hop may be taken either way. Up to five of the lowest forms are listed, with those on the path. Other atoms than those named may lie well off their sites.", "forms": {"A": {"r2SCAN_energy_eV": 0.0, "is": "Zn between the sites. Nearest to the guest are 8 F at 2.49 to 2.53 Å and 6 Ca at 2.83 Å."}, "B": {"r2SCAN_energy_eV": 0.77, "is": "Zn 0.6 Å from a site of F, with a displaced F atom 2.0 Å from it. Nearest to the guest are 1 F at 1.96 Å and 1 F at 2.44 Å."}, "C": {"r2SCAN_energy_eV": 1.38, "is": "Zn 0.5 Å from a site of Ca, with a displaced Ca atom 2.7 Å from it. Nearest to the guest are 4 F at 2.40 Å and 1 Ca at 2.74 Å."}}, "hops": [{"hop": 1, "between": ["A", "B"], "largest_moves": "Zn by 2.6 Å and F by 2.5 Å", "r2SCAN_energies_along_it_eV": [0.0, 0.11, 0.36, 0.59, 0.93, 1.07, 0.98, 0.86, 0.77], "is_the_highest": true}], "a_sequence_of_hops_that_repeats": [1, 1], "at_the_highest_saddle": "Nearest to the guest are 2 F at 2.24 to 2.25 Å, 2 F at 2.58 to 2.59 Å and 3 Ca at 2.59 to 2.72 Å."}, "r2SCAN_as_relaxed_by_sites_in_the_supercell_eV": {"81": 1.25, "324": 1.07, "81, for the larger cell's form and saddle": 1.25}, "structures": {"about": "The cells are the host's r²SCAN ones. The atoms are those within 4.5 Å of the guest, in Å from it, as r²SCAN relaxed them. The saddle needn't lie beside the lowest form.", "space_group": "Fm-3m (225)", "conventional_cell_ang": [[5.439, 0.0, 0.0], [0.0, 5.439, 0.0], [0.0, 0.0, 5.439]], "supercell_ang": [[0.0, 0.0, 16.316], [16.316, 0.0, 0.0], [0.0, 16.316, 0.0]], "lowest_form": ["Zn 0.00 0.00 0.00", "F 1.43 -1.44 1.43", "F -1.45 -1.44 1.44", "F 1.44 1.45 1.44", "F 1.44 -1.44 -1.45", "F -1.45 1.45 1.45", "F -1.45 -1.45 -1.46", "F 1.45 1.45 -1.46", "F -1.46 1.46 -1.46", "Ca -0.01 2.83 -0.01", "Ca -0.01 0.01 2.83", "Ca -2.83 0.00 -0.01", "Ca 2.83 0.01 -0.02", "Ca -0.01 0.01 -2.83", "Ca -0.01 -2.83 -0.01"], "highest_saddle": ["Zn 0.00 0.00 0.00", "F -1.52 -0.49 -1.57", "F -0.46 -2.19 -0.15", "F -0.49 0.71 2.43", "Ca -2.15 -0.87 1.16", "F 2.45 0.67 -0.55", "Ca 1.19 -0.78 -2.18", "Ca 1.08 2.24 1.11", "F 2.27 -2.06 -0.53", "Ca -1.77 1.90 -1.77", "F -0.53 -2.03 2.43", "F -3.21 0.70 -0.20", "F -0.37 3.28 -0.36", "F -0.19 0.73 -3.24", "F 2.31 0.72 2.30", "Ca 0.97 -3.46 0.99", "F 2.27 -2.03 2.28", "Ca 3.66 -0.68 0.92", "F -0.26 -2.16 -3.18", "Ca 0.91 -0.68 3.68", "F -3.26 -2.16 -0.29", "F -3.22 0.62 2.47", "Ca -1.74 -3.34 -1.71", "F 2.48 0.67 -3.26", "F 2.38 3.41 -0.36", "F -0.37 3.43 2.39"]}, "warnings_in_any_run_including_those_set_aside": {"cutoff_below_recommended": "The cutoff of 420 eV is below the recommended 500 eV.", "neb_end_point": "The last end point is at least 0.905 eV higher than another geometry on the same side of the energy maximum, so the barrier from this end point is underestimated."}, "run_times": ["a first look at one charge, with several r²SCAN relaxations side by side, in our DFT code (82 atoms): 115 s on 16 vCPUs (AMD EPYC).", "a stretch of the search, which is many r²SCAN relaxations and elastic bands, in our DFT code, 2 runs (82 to 325 atoms): 1,841 to 2,058 s each on 16 vCPUs (AMD EPYC).", "r²SCAN single point, in our DFT code, 2 runs (82 atoms): 27 to 51 s each on 16 vCPUs (AMD EPYC).", "r²SCAN single point, at the higher cutoff and on the finer mesh, in our DFT code, 2 runs (325 atoms): 164 to 167 s each on 16 vCPUs (AMD EPYC).", "relaxations in r²SCAN and then in HSE06, in our DFT code (82 atoms): 65 s on 16 vCPUs (AMD EPYC).", "elastic bands in r²SCAN and then in HSE06, with their ends' relaxations, in our DFT code (82 atoms): 350 s on 16 vCPUs (AMD EPYC).", "HSE06 single point, in our DFT code (82 atoms): 51 s on 16 vCPUs (AMD EPYC).", "r²SCAN single points that test a closed shell against spin-polarised states, in our DFT code, 3 runs (82 to 325 atoms): 82 to 495 s each on 16 vCPUs (AMD EPYC)."]}